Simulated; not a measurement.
{"formula": "Sr3Mn2AlO9", "space_group": "P-3m1", "property": "orbital make-up of the electronic states", "method": {"name": "r²SCAN+U (U = 1.7 eV on Mn), with Löwdin's projections of the states", "program": "our DFT code", "known_error": "In our tests on eleven compounds of Cr to Ni, VASP's U, which acts on other orbitals than our DFT code's, gave the d states 1 to 9 points more of the valence edge, in one made the lowest empty state another band's, and moved the d states' centre up by up to 0.4 eV and the anion's p down by up to 0.6 in the five where those were compared, while another choice of orbitals often changes a share by 10 to 60% of itself."}, "notes": ["Our DFT code projects the states on free atoms' orbitals, made orthogonal by Löwdin's method, and our own script averages over energy, so counts and shares are approximate.", "A shell's centre is the mean energy of the middle 80% of its filled states, over all its element's atoms, and its marks are the means around their 10% and 90% points. Its count includes its share of the bonds, so a formally empty shell has one too.", "What a shell has below the lowest energy that is counted, as in the 2s bands of N, O and F, is left out, so its count can be short.", "Energies are from the Fermi level, and states are counted down to −12 eV. A shell may have gaps between its marks, so its centre is a mean and needn't be a level. Weight in a distant band can pull a mark far out, and the centre too.", "The U lowers the filled states of the shell that it acts on and raises the empty ones, so these figures depend on its size.", "Densities of states are of both spins, and are converged to about 5%, except beside narrow peaks and in dips. Those at the Fermi level are averaged over about 0.1 eV, so beside a steep edge they take in its tail.", "The rest of the states lies in shells that aren't named, such as most elements' outer s, or in no orbital, as between the atoms. Most metals' empty p shells aren't projected on, so their neighbours' counts and shares take in part of that weight.", "The empty d shell of Sr is projected on for the shares, and not for the counts.", "The d shell of Sr is wide enough to take in part of the neighbours' states, so its weight at the Fermi level can be too high.", "The remaining notes are on the crystal's structure and ground state.", "r²SCAN+U can choose the wrong magnetic order, or give one to a crystal that really has none."], "caution": "The crystal's structure or ground state is in some doubt; see the notes after the results.", "structure": {"cell": {"a": 5.372, "c": 6.589}, "sites": [["Sr", "1a", 0, 0, 0], ["Sr", "2d", "1/3", "2/3", 0.3316], ["Mn", "2d", "1/3", "2/3", 0.8295], ["Al", "1b", 0, 0, 0.5], ["O", "3e", 0.5, 0, 0], ["O", "6i", 0.1673, 0.8327, 0.6669]], "relaxed_in": "r²SCAN+U (U = 1.7 eV on Mn)", "starting_structure": "a calculated one from the Alexandria database"}, "values": {"filled_shells": {"Mn 3d": {"electrons_per_atom": 4.8, "centre_eV": -4.05, "lower_mark_eV": -5.4, "upper_mark_eV": -1.0}, "Al 3p": {"electrons_per_atom": 0.6, "centre_eV": -4.16, "lower_mark_eV": -5.3, "upper_mark_eV": -1.5}, "O 2p": {"electrons_per_atom": 5.1, "centre_eV": -2.33, "lower_mark_eV": -5.0, "upper_mark_eV": -0.5}}, "states_at_the_fermi_level_per_eV_per_atom": 0.29, "mean_states_per_eV_per_atom_in_ranges_from_the_fermi_level": {"−1.5 to 0 eV": 0.92, "−0.3 to 0 eV": 0.37, "0 to 0.3 eV": 0.22, "0 to 1.5 eV": 0.044}, "shares_at_the_fermi_level_percent": {"O 2p": 97, "Sr 4d": 2, "Mn 3d": 1, "the rest": 1}, "states_at_the_fermi_level_per_eV_per_atom_of_its_element": {"Sr 4d": 0.026, "Mn 3d": 0.013, "Al 3p": 0.004, "O 2p": 0.46}}, "ground_state": {"method": "r²SCAN+U", "program": "our DFT code", "energy_above_hull_meV_per_atom": 38, "magnetic_order": "antiferromagnetic", "kind_of_order_is_decided_in_this_method": false}, "notes_on_the_results": {"notes": ["Within 1.5 eV of the Fermi level the density of states, per eV and atom and averaged over about 0.1 eV, is highest (1.27) at −0.50 eV. It stays above half of that from −1.68 to −0.28 eV, which reaches beyond those 1.5 eV. Within 1.5 eV of the Fermi level it is lowest (0.000) at +0.95 eV.", "The remaining notes are on the crystal's structure and ground state.", "The magnetic order is undecided, since the lowest states are too close to rank with confidence.", "The electrons with a U may settle in several states, and this is the lowest that a search found in this cell.", "The ground state's Fermi level lies about 0.2 eV below a gap of about 1.5 eV, with 2 holes between them for every 30 atoms.", "The crystal comes out as a metal with its U, which suits insulators: a U favours moments, and an order of charges or orbitals that would open a gap can be missed."]}, "run_times": {"this_property": ["Our DFT code, r²SCAN+U single point with density of states, 2 runs (30 atoms, 192 k-points, 980-point k-mesh for the density of states, spin-polarised): 2.4 min each on 16 vCPUs (Intel Xeon).", "Of these, the runs added for the analysis of the shells (methods run: r²SCAN+U) used 38 vCPU-minutes.", "Of these, the runs added for the analysis of the Fermi level (methods run: r²SCAN+U) used 39 vCPU-minutes.", "A calculation may also rest on runs that weren't added for it."]}}